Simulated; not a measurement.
{"formula": "MgAg6Au", "space_group": "P4/mmm", "property": "orbital make-up of the electronic states", "method": {"name": "r²SCAN, with Löwdin's projections of the states", "program": "our DFT code", "known_error": "In our tests on 61 crystals, our DFT code and VASP agreed within 0.05 eV on a centre and 1 point on a share nine times in ten, but another choice of orbitals often changes a share by 10 to 60% of itself, and typically moves a centre by 0.1 eV, or by 0.3 for an early metal's d and 0.7 for a metal's p."}, "notes": ["Our DFT code projects the states on free atoms' orbitals, made orthogonal by Löwdin's method, and our own script averages over energy, so counts and shares are approximate.", "A shell's centre is the mean energy of the middle 80% of its filled states, over all its element's atoms, and its marks are the means around their 10% and 90% points. Its count includes its share of the bonds, so a formally empty shell has one too.", "Energies are from the Fermi level, and states are counted down to −12 eV. A shell may have gaps between its marks, so its centre is a mean and needn't be a level. Weight in a distant band can pull a mark far out, and the centre too.", "Densities of states are of both spins, and are converged to about 5%, except beside narrow peaks and in dips. Those at the Fermi level are averaged over about 0.1 eV, so beside a steep edge they take in its tail.", "These states are calculated without spin–orbit coupling, which would split Au 5d."], "caution": "Some of these results are doubtful; see the notes after them.", "structure": {"cell": {"a": 5.862, "c": 4.046}, "sites": [["Mg", "1a", 0, 0, 0], ["Ag", "2f", 0, 0.5, 0], ["Ag", "4k", 0.2487, 0.2487, 0.5], ["Au", "1c", 0.5, 0.5, 0]], "relaxed_in": "r²SCAN", "starting_structure": "a calculated one from the Alexandria database"}, "values": {"filled_shells": {"Ag 4d": {"electrons_per_atom": 9.9, "centre_eV": -4.96, "lower_mark_eV": -6.3, "upper_mark_eV": -3.5}, "Au 5d": {"electrons_per_atom": 9.8, "centre_eV": -4.34, "lower_mark_eV": -6.3, "upper_mark_eV": -3.0}}, "states_at_the_fermi_level_per_eV_per_atom": 0.25, "mean_states_per_eV_per_atom_in_ranges_from_the_fermi_level": {"−1.5 to 0 eV": 0.25, "−0.3 to 0 eV": 0.24, "0 to 0.3 eV": 0.29, "0 to 1.5 eV": 0.26}, "shares_at_the_fermi_level_percent": {"Ag 4d": 10, "Au 5d": 3, "the rest": 86}, "states_at_the_fermi_level_per_eV_per_atom_of_its_element": {"Ag 4d": 0.035, "Au 5d": 0.065}}, "ground_state": {"method": "r²SCAN", "program": "our DFT code", "energy_above_hull_meV_per_atom": 64, "magnetic_order": "none"}, "notes_on_the_results": {"notes": ["Within 1.5 eV of the Fermi level the density of states, per eV and atom and averaged over about 0.1 eV, is highest (0.30) at +0.25 eV. Within 1.5 eV of the Fermi level it is lowest (0.22) at +1.00 eV.", "The rest of the states lies in shells that aren't named, such as most elements' outer s, or in no orbital, as between the atoms. At the Fermi level it is so large that the named shells are a poor description. Most metals' empty p shells aren't projected on, so their neighbours' counts and shares take in part of that weight."]}, "run_times": {"this_property": ["Our DFT code, r²SCAN single point with density of states (8 atoms, 324 k-points, 1,936-point k-mesh for the density of states): 44 s on 4 vCPUs (AMD EPYC)."]}}